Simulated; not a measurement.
{"formula": "Na3Ca3AlP4", "space_group": "P6_3mc", "property": "spin–orbit splittings at the band edges", "method": {"name": "r²SCAN with spin–orbit coupling", "program": "dft", "known_error": "In our tests on 11 semiconductors with no atom heavier than tellurium, r²SCAN's split-off energies were typically 5% under the measured ones (in Carrier and Wei, arXiv:cond-mat/0403409), while its gaps are usually too narrow, and its spin splittings have had only one test against measurement (Sakano et al., arXiv:1205.3005)."}, "notes": ["The bands, and so the gap, were made self-consistent with spin–orbit coupling, with no atom moved.", "The remaining notes are on the crystal's structure and ground state.", "The gap in r²SCAN is typically 20 to 30% too narrow, by our tests."], "values": {"r²SCAN_gap_without_the_coupling_eV": 1.55, "r²SCAN_gap_with_the_coupling_eV": 1.55, "valence_top_at": "Γ", "conduction_bottom_at": "Γ", "valence_spin_splitting_meV": 0, "valence_spin_splitting_coefficient_α_eV_Å": "under 0.05", "conduction_spin_splitting_meV": 0, "conduction_spin_splitting_coefficient_α_eV_Å": "under 0.05"}, "structure": {"cell": {"a": 9.158, "c": 7.025}, "sites": [["Na", "6c", 0.1357, 0.8643, 0], ["Ca", "6c", 0.474, 0.526, 0.3301], ["Al", "2b", "1/3", "2/3", 0.7096], ["P", "2b", "1/3", "2/3", 0.0546], ["P", "6c", 0.1919, 0.8081, 0.603]], "relaxed_in": "r²SCAN", "starting_structure": "a measured one from the Crystallography Open Database"}, "ground_state": {"method": "r²SCAN", "program": "dft", "energy_above_hull_meV_per_atom": 0, "magnetic_order": "none"}, "notes_on_the_results": {"notes": ["Without the coupling, neither edge is a threefold level that lies clear of the other bands, so no split-off energy is given.", "Spins at the valence edge: the band's two branches lie within 1 meV of each other. Near Γ they have no splitting that is linear in k, or one with a coefficient under 0.05 eV Å. The fit gives about 0.013, which is too small to be resolved here.", "Spins at the conduction edge: the band's two branches lie within 1 meV of each other. Near Γ they have no splitting that is linear in k, or one with a coefficient under 0.05 eV Å."]}, "run_times": {"this_property": ["r²SCAN+SOC single point with band energies (22 atoms, 36 k-points, with a search for the band edges over many further k-points): 89 s on 16 vCPUs (AMD EPYC)."]}}